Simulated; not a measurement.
{"formula": "MoCrNiRu", "space_group": "Pmmm", "property": "Bader charges", "method": {"name": "r²SCAN, with Bader's analysis of the density", "program": "our DFT code", "known_error": "In our tests on over 100 crystals, our DFT code's and VASP's mean charges of an element differed by 0.01 e in the median, and by about 0.3 e at most, in perchlorates, where our DFT code's match a calculation with all the electrons."}, "notes": ["A Bader charge is not an oxidation state: in a salt it's usually smaller, and in an alloy it also counts how the atoms share the space.", "Our own script averages the atoms' charges, and gives any maximum of the density on a bond between two like atoms of a non-metal or metalloid to those atoms.", "Electrons between the atoms, as in an electride, count as an atom's unless the density has a maximum there.", "The remaining notes are on the crystal's structure and ground state.", "r²SCAN puts the magnetic metals Cr, Fe and Co too low in energy beside many of their compounds, so one that has been made can seem unstable, most of all where that element is among its competing phases.", "r²SCAN can give a metal moments that are too large, or that the real one lacks, and can choose the wrong order."], "values": {"mean_charges_e": {"Mo": 0.49, "Cr": 0.67, "Ni": -0.48, "Ru": -0.69}, "mean_basin_volumes_Å3": {"Mo": 13.7, "Cr": 10.1, "Ni": 12.0, "Ru": 15.8}}, "structure": {"cell": {"a": 3.784, "b": 3.668, "c": 3.723}, "sites": [["Mo", "1a", 0, 0, 0], ["Cr", "1f", 0.5, 0.5, 0], ["Ni", "1d", 0.5, 0, 0.5], ["Ru", "1g", 0, 0.5, 0.5]], "relaxed_in": "r²SCAN", "starting_structure": "a calculated one from the Alexandria database"}, "ground_state": {"method": "r²SCAN", "program": "our DFT code", "energy_above_hull_meV_per_atom": 109, "magnetic_order": "antiferromagnetic"}, "run_times": {"this_property": ["Our DFT code, r²SCAN single point with Bader charges (8 atoms, 2,025 k-points, spin-polarised): 36 s on 16 vCPUs (AMD EPYC)."]}}